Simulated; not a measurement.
{"formula": "La8Rh5Pd", "space_group": "I-4", "property": "Bader charges", "method": {"name": "r²SCAN, with Bader's analysis of the density", "program": "our DFT code", "known_error": "In our tests on over 100 crystals, our DFT code's and VASP's mean charges of an element differed by 0.01 e in the median, and by about 0.3 e at most, in perchlorates, where our DFT code's match a calculation with all the electrons."}, "notes": ["A Bader charge is not an oxidation state: in a salt it's usually smaller, and in an alloy it also counts how the atoms share the space.", "Our own script averages the atoms' charges, and gives any maximum of the density on a bond between two like atoms of a non-metal or metalloid to those atoms.", "Electrons between the atoms, as in an electride, count as an atom's unless the density has a maximum there."], "structure": {"cell": {"a": 9.07, "c": 8.939}, "sites": [["La", "8g", 0.0523, 0.3011, 0.9268], ["La", "8g", 0.0571, 0.1903, 0.325], ["Rh", "2a", 0, 0, 0], ["Rh", "8g", 0.1291, 0.2471, 0.6239], ["Pd", "2c", 0, 0.5, 0.25]], "relaxed_in": "r²SCAN", "starting_structure": "a calculated one from the Alexandria database"}, "values": {"mean_charges_e": {"La": 1.24, "Rh": -1.69, "Pd": -1.48}, "mean_basin_volumes_Å3": {"La": 23.7, "Rh": 29.7, "Pd": 29.8}}, "ground_state": {"method": "r²SCAN", "program": "our DFT code", "energy_above_hull_meV_per_atom": 0, "magnetic_order": "none"}, "run_times": {"this_property": ["Our DFT code, r²SCAN single point with Bader charges (14 atoms, 256 k-points): 24 s on 16 vCPUs (AMD EPYC)."]}}